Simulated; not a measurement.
{"formula": "Bi2O2(SeO4)", "space_group": "Ccce", "property": "point defect", "of": {"defect": "O vacancy", "site": ["O", "16i", 0.1569, 0.1803, 0.4063]}, "method": {"name": "HSE06 supercell at one k-point, with the atoms held where r²SCAN left them after a search in PBEsol, and corrected for its size", "program": "VASP 6.6.1, with our DFT code for the band gap and the permittivities, and pydefect 0.10.1 for the correction", "known_error": "Seven anion vacancies' levels were 0.5 eV from measured ones on average."}, "notes": ["Only the nearest neighbours are listed, so longer bonds may be left out.", "In such a compound of Bi, HSE06's gap may be too wide as well as too narrow, and the levels' depths err with it.", "The remaining notes are on the crystal's structure and ground state.", "With spin–orbit coupling a gap in r²SCAN is usually too narrow, so it needn't be nearer the real one than the gap without."], "caution": "Some of these results are doubtful; see the notes after them.", "values": {"host_band_gap_eV": 3.53, "stable_charges": [2, 0], "further_charges_may_be_stable": true, "transition_levels": [{"charges": "+2/0", "above_valence_band_eV": 1.22, "below_conduction_band_eV": 2.31}]}, "structure": {"origin_choice": 2, "cell": {"a": 5.727, "b": 15.221, "c": 5.746}, "sites": [["Bi", "8f", 0, 0.5788, 0.25], ["Se", "4a", 0, 0.25, 0.25], ["O", "8h", 0.25, 0, 0.0116], ["O", "16i", 0.1569, 0.1803, 0.4063]], "relaxed_in": "r²SCAN", "starting_structure": "a guess, made by putting other elements into another crystal's structure, and relaxing or resizing it with learned potentials"}, "ground_state": {"method": "r²SCAN", "program": "our DFT code", "energy_above_hull_meV_per_atom": 9, "magnetic_order": "none"}, "notes_on_the_results": {"notes": ["Charges from +2 to 0 were calculated, in a supercell of 72 atoms whose images lie 10.0 Å apart. There, at one mean-value k-point, away from Γ, VASP relaxed seven defect structures with PBEsol, and then, with r²SCAN, the best at each charge that the defect held. A relaxation stops, often at its first step in the second functional, once it is predicted to gain under 4 meV more in the first or 8 meV in the second, and that gain is counted. One that runs out of steps may have up to 50 meV left. The size correction (after Kumagai and Oba) uses a static permittivity of 23 to 63 by axis. Of two sites it is on the one that is lowest at a charge of +2, by 0.39 eV in PBEsol. Its other charges were started only there, and on another site its levels may differ.", "VASP then ran HSE06 on three of the defect's structures and on the perfect cell, with the atoms held. Those are the states that were stable in r²SCAN or might become so, and the hybrid hasn't tested any other charge. The valence-band top is the perfect cell's highest level, moved by r²SCAN's step from its k-point to the true top, and the gap of 3.5 eV is HSE06's by our DFT code. These values leave out spin–orbit coupling, which narrows the ground state's gap by 0.48 eV.", "As the Fermi level rises through the gap, the defect's charge goes from +2 to 0. (+2/0) lies 1.22 eV above the valence-band top and 2.31 eV below the conduction-band bottom. It takes more than one electron at once (negative U), and there the charge +1 lies 0.46 eV higher. No negative state was found to be stable in the gap.", "Counting from the valence-band top, the study from r²SCAN's energies, in the same gap, has (+2/0) at 1.14 eV.", "At a charge of +2, one O atom nearby moves 1.6 Å, to lie between two empty sites, and then has 1 Se at 1.63 Å. At a charge of 0, its nearest Se (at first 1.65 Å away) moves about 0.05 Å inwards.", "At a charge of +1, HSE06 leaves a force of 1.0 eV/Å, net of any in the perfect cell, on an atom of a localised state that misses being stable by 0.46 eV, so that state might gain up to some tenths of an eV by relaxing.", "No run was made at a negative charge, since the search stops where PBEsol shows no level of the defect's own for more electrons, so such a state isn't ruled out. Not every starting structure settled in the search for a distortion that traps an electron at a charge of +2, so a lower state at a charge of +1 may have been missed.", "The remaining notes are on the crystal's structure and ground state.", "Without spin–orbit coupling, a wide gap in r²SCAN of an oxide of Bi is typically within about 10% of the measured edge of absorption."]}, "run_times": {"this_property": ["Our DFT code, r²SCAN single point, 2 runs (18 atoms): 10 s (36 k-points) and 22 s (160 k-points) on 4 vCPUs (AMD EPYC).", "Our DFT code, HSE06 single point with band energies (18 atoms, 36 k-points, bands at 3 k-points): 70 s on 16 vCPUs (AMD EPYC).", "Our DFT code, r²SCAN single point with band energies (18 atoms, 72 k-points, bands at 4 k-points): 17 s on 4 vCPUs (AMD EPYC).", "Our DFT code, r²SCAN DFPT Γ-point phonons, permittivity and Born charges with their ground state (18 atoms, 75 k-points, further k-points of its own for the field's response): 56 s on 16 vCPUs (AMD EPYC).", "pydefect, finite-size charge corrections, 15 runs: 2 to 5 s each on 4 vCPUs (AMD EPYC), summing to 45 s.", "Its runs, timed or not, include those on the perfect crystal, and the semilocal search for the defect's structures."]}}